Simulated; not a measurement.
{"formula": "K2PtCl6", "space_group": "I4/m", "property": "orbital make-up of the electronic states", "method": {"name": "r²SCAN+rVV10, with Löwdin's projections of the states", "program": "our DFT code", "known_error": "In our tests on 61 crystals, our DFT code and VASP agreed within 0.05 eV on a centre and 1 point on a share nine times in ten, but another choice of orbitals often changes a share by 10 to 60% of itself, and typically moves a centre by 0.1 eV, or by 0.3 for an early metal's d and 0.7 for a metal's p."}, "notes": ["Our DFT code projects the states on free atoms' orbitals, made orthogonal by Löwdin's method, and our own script averages over energy, so counts and shares are approximate.", "A shell's centre is the mean energy of the middle 80% of its filled states, over all its element's atoms, and its marks are the means around their 10% and 90% points. Its count includes its share of the bonds, so a formally empty shell has one too.", "Energies are from the valence-band top, and states are counted down to −12 eV, or −17 for K 3p and Cl 3p. A shell may have gaps between its marks, so its centre is a mean and needn't be a level. Weight in a distant band can pull a mark far out, and the centre too.", "The shares of the highest filled and the lowest empty state are means over any states that are degenerate with them. Those within 0.3 eV can differ, since a flatter band nearby can outweigh that state.", "The rest of the states lies in shells that aren't named, such as most elements' outer s, or in no orbital, as between the atoms. Most metals' empty p shells aren't projected on, so their neighbours' counts and shares take in part of that weight.", "These states are calculated without spin–orbit coupling, which would split Pt 5d.", "The remaining notes are on the crystal's structure and ground state.", "In our tests on compounds of Rh, Ir, Pd, Pt or Au with oxygen or a halogen, the gap in r²SCAN+rVV10 was typically 30 to 50% narrower than HSE06's, which may itself be too wide.", "With spin–orbit coupling a gap in r²SCAN+rVV10 is usually too narrow, so it needn't be nearer the real one than the gap without."], "structure": {"cell": {"a": 6.814, "c": 9.717}, "sites": [["K", "4d", 0, 0.5, 0.25], ["Pt", "2a", 0, 0, 0], ["Cl", "4e", 0, 0, 0.2395], ["Cl", "8h", 0.2253, 0.2566, 0]], "relaxed_in": "r²SCAN+rVV10", "starting_structure": "a calculated one from the Open Quantum Materials Database"}, "values": {"filled_shells": {"K 3p": {"electrons_per_atom": 6.0, "centre_eV": -11.55, "lower_mark_eV": -11.6, "upper_mark_eV": -11.5}, "Pt 5d": {"electrons_per_atom": 8.0, "centre_eV": -3.31, "lower_mark_eV": -4.9, "upper_mark_eV": -0.2}, "Cl 3p": {"electrons_per_atom": 5.4, "centre_eV": -1.76, "lower_mark_eV": -4.5, "upper_mark_eV": -0.4}}, "shares_within_0.3_eV_of_the_valence_band_top_percent": {"Cl 3p": 71, "Pt 5d": 28, "the rest": 1}, "shares_within_0.3_eV_of_the_conduction_band_bottom_percent": {"Cl 3p": 51, "Pt 5d": 41, "the rest": 7}, "shares_of_the_highest_filled_state_percent": {"Cl 3p": 64, "Pt 5d": 35, "the rest": 1}, "shares_of_the_lowest_empty_state_percent": {"Cl 3p": 49, "Pt 5d": 43, "the rest": 8}}, "ground_state": {"method": "r²SCAN+rVV10", "program": "our DFT code", "energy_above_hull_meV_per_atom": 0, "magnetic_order": "none"}, "notes_on_the_results": {"notes": ["The highest energy at which K 3p holds most of the states is −11.49 eV, and the next band begins 6.15 eV above that."]}, "run_times": {"this_property": ["Our DFT code, r²SCAN+rVV10 single point with density of states (9 atoms, 5×5×5 k-mesh, 12×12×12 k-mesh for the density of states): 17 s on 16 vCPUs (Intel Xeon)."]}}